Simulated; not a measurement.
{"formula": "SrNb2O6", "space_group": "P2_1/c", "property": "band gap", "method": {"name": "HSE06, without phonons or spin–orbit coupling, but for the values that name the coupling", "program": "dft", "known_error": "In our tests on 35 oxides of early transition metals to which it gave over 4 eV, HSE06's gap was always wider than the measured one, mostly an edge of absorption, by 1.0 eV on average."}, "structure": {"cell": {"a": 7.717, "b": 5.601, "c": 11.046, "beta": 90.32}, "sites": [["Sr", "4e", 0.2499, 0.0352, 0.0391], ["Nb", "4e", 0.0122, 0.5258, 0.144], ["Nb", "4e", 0.4764, 0.0336, 0.3573], ["O", "4e", 0.0336, 0.7187, 0.9743], ["O", "4e", 0.0483, 0.6373, 0.712], ["O", "4e", 0.2486, 0.1408, 0.3711], ["O", "4e", 0.2508, 0.0328, 0.6462], ["O", "4e", 0.4491, 0.6421, 0.7129], ["O", "4e", 0.4668, 0.7195, 0.9743]], "relaxed_in": "r²SCAN", "starting_structure": "a measured one from the Crystallography Open Database"}, "values": {"band_gap_eV": 4.53, "gap_type": "direct", "valence_top_at": "Γ", "conduction_bottom_at": "Γ", "least_direct_gap_eV": 4.53, "band_gap_with_spin_orbit_eV": 4.53}, "measured": ["Measured: band gap 4.18 eV (powder, UV-vis diffuse reflectance absorption edge)."], "ground_state": {"method": "r²SCAN", "program": "dft", "energy_above_hull_meV_per_atom": 0, "band_gap_eV": 3.53, "magnetic_order": "none"}, "notes_on_the_results": {"notes": ["Spin–orbit coupling doesn't change the gap in r²SCAN on this structure, and so is taken not to change HSE06's."]}, "run_times": {"this_property": ["HSE06 single point (36 atoms, 18 k-points): 2.3 min on 16 vCPUs (AMD EPYC).", "r²SCAN+SOC single point with band energies (36 atoms, 24 k-points, with a search for the band edges): 44 min on 16 vCPUs (AMD EPYC).", "Together these used 12 vCPU-hours.", "Of these, the runs added for a study of the band edges with spin–orbit coupling used 12 vCPU-hours."]}}